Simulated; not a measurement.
{"formula": "Ca3Pt7Ga2", "space_group": "R-3m", "property": "optical response and colour of a metal", "method": {"name": "r²SCAN", "program": "dft", "known_error": "In our tests on 21 metals, its reflectance near 633 nm missed the measured one by 4 percentage points in the median, but by 19 to 28 in copper, TiN and AuAl₂, and in an earlier test by 38 in VN."}, "notes": ["The spectrum is that of independent particles, without local fields or spin–orbit coupling. The free electrons' damping isn't calculated, but taken as 0.1 eV. The transitions between bands are smeared by 0.1 eV, and their lifetimes, which would smooth peaks and dips, are left out.", "A reflectance is a flat surface's at normal incidence, and the colour is that of its mirror reflection in daylight. They and ε are means over polarisations. The film is free-standing and has that mean ε, and the sunlight is AM1.5G. The sphere is far smaller than the wavelength, and a value for a range is a mean over photon energy.", "The lowest plasmon is taken as the first energy at which ε₁ rises through zero with an ε₂ under 2, or under 5 if that zero is sharp. The strongest peak of energy loss can lie far higher. Over 8 eV ε₁ often grazes zero, so the plasmon can be many eV wide, and another zero could have counted. Its energy hasn't been tested against measurement."], "structure": {"cell": {"a": 5.529, "c": 24.885}, "sites": [["Ca", "3a", 0, 0, 0], ["Ca", "6c", 0, 0, 0.1405], ["Pt", "3b", 0, 0, 0.5], ["Pt", "18h", 0.1658, 0.8342, 0.2547], ["Ga", "6c", 0, 0, 0.3336]], "relaxed_in": "r²SCAN", "starting_structure": "a guess, made by putting other elements into another crystal's structure, and relaxing or resizing it with learned potentials"}, "values": {"unscreened_plasma_energy_of_free_electrons_eV": 3.05, "least_unscreened_plasma_energy_over_polarisations_eV": 2.82, "polarisation_of_plasmon_and_onset": "along c", "lowest_plasmon_eV": 12.01, "interband_onset_eV": null, "reflectance_percent": {"450 nm": 58, "550 nm": 63, "633 nm": 62, "650 nm": 61}, "permittivity_at_633_nm": {"ε1": -5.6, "ε2": 21}, "interband_ε2": {"0.5 eV": 66, "0.75 eV": 55, "1 eV": 53, "1.25 eV": 44, "1.5 eV": 27, "2 eV": 20, "3 eV": 9.8, "5 eV": 5.1}, "plasmonic_quality_−ε1/ε2_at_633_nm": 0.27, "colour_CIELAB": {"L*": 83, "a*": -2, "b*": 4, "C*": 4}, "sunlight_absorbed_by_an_opaque_piece_percent": 37, "daylight_through_a_10_nm_film_percent": 23, "width_of_hyperbolic_range_eV": 0.0, "absorption_of_a_small_sphere_in_water_um2_per_um3": {"400 to 700 nm": 18, "700 to 1350 nm": 4.3}, "mean_interband_ε2_from_800_to_2500_nm": 49}, "ground_state": {"method": "r²SCAN", "program": "dft", "energy_above_hull_meV_per_atom": 9, "magnetic_order": "none"}, "notes_on_the_results": {"notes": ["The free electrons' plasma energy is 3.05 eV (2.8 across c and 3.5 along c). The plasmon is given for light polarised along c, where the crystal conducts best. That polarisation's ε₁ first rises through zero at 0.40 eV, but with an ε₂ of 112 that is too damped to count as a plasmon. The lowest zero that is sharp, or has little loss, is the plasmon at 12.01 eV.", "For light polarised along c, the ε₂ of the transitions between bands is already over 1 at 0.3 eV, the lowest energy that is looked at, so no onset is given. A clear window, in which it stays under 1 just above the plasmon, is looked for only where the plasmon lies under 5 eV.", "At 633 nm, by axis, ε is 2.4 + 22i across c and −22 + 18i along c. Depending on the polarisation, it reflects 54% across c and 78% along c, a contrast of 24 points.", "The absorption of a small sphere of it in water has no strong, clear peak between 0.5 and 5 eV, but rises to 66 μm² per μm³ by 5 eV. The sphere's plasmon needs ε₁ near −3.5 and a small ε₂.", "From 5.35 eV to 7.96 eV, ε₁ is negative for one polarisation and positive for another, and that is the widest of several such stretches. But to count as hyperbolic it has to be larger in size than ε₂ in both, and no such range is 0.05 eV wide. Within that stretch it comes nearest at 6.02 eV, where ε is 1.0 + 6.0i across c and −0.89 + 5.2i along c."]}, "run_times": {"this_property": ["r²SCAN single point with independent-particle optics (12 atoms, 320 k-points, 207 bands, k·p interpolation between the k-points): 2.9 min on 4 vCPUs (AMD EPYC)."]}}